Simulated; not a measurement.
{"formula": "Sc5Zr3", "space_group": "Pmn2_1", "property": "relaxed structure and formation energy", "method": {"name": "r²SCAN", "program": "dft", "known_error": "On alloys and other crystals with few anions or none in our tests, it missed measured formation enthalpies by 0.05 eV per atom and volumes by 1.5% on average. Its competing phases and elements may have used any of our builds. Put on one zero, their energies agreed within 0.13 meV per atom in nine of ten, but about one magnetic run in fifty ended in another state."}, "notes": ["A learned potential took the relaxation's first steps, and DFT finished it. No distortion of lower symmetry was looked for, except any that an order of spins or orbitals brings, so the crystal may be unstable against one.", "The hull is built from a list of measured and predicted phases of these elements, in the same method. Most of those were relaxed by a learned potential and then loosely by DFT, which in a few left the potential's cell as it was.", "In our tests the cohesive energies of 22 transition metals missed by 0.4 eV per atom on average, and a compound carries its elements' errors in proportion.", "The states at the Fermi level are averaged over about 0.1 eV.", "A label such as Sc1 counts that element's sites, in the structure's order.", "The formation energy is relative to hcp Sc (ferromagnetic in r²SCAN, unlike the real metal; the moments lower that metal by about 40 meV per Sc atom) and ω-Zr (lower in r²SCAN than its usual form)."], "caution": "Some of these results are doubtful; see the notes after them.", "values": {"formation_energy_eV_per_atom": 0.009, "energy_above_hull_meV_per_atom": 18, "cohesive_energy_eV_per_atom": 4.64, "band_gap_eV": 0.0, "states_at_fermi_level_per_eV_per_atom": 1.23, "unenhanced_sommerfeld_coefficient_mJ_per_K2_per_mol_of_atoms": 2.9, "density_g_per_cm3": 4.28, "volume_Å3_per_atom": 24.18, "magnetic_order": "antiferromagnetic", "kind_of_order_is_decided_in_this_method": false, "net_moment_μB_per_formula_unit": 0.0, "dimensions_of_bonding": 3, "is_polar": true, "nearest_neighbours_Å": {"Sc–Zr": 3.16, "Zr–Zr": 3.16, "Sc–Sc": 3.17}, "neighbours": {"Sc1": "6 Zr (4 at 3.17, 1 at 3.25 and 1 at 3.26 Å) and 6 Sc at 3.22 to 3.39 Å [anticuboctahedron]", "Sc2": "8 Sc at 3.17 to 3.33 Å and 4 Zr (2 at 3.21, 1 at 3.23 and 1 at 3.40 Å) [anticuboctahedron]", "Sc3": "4 Zr (2 at 3.19, 1 at 3.23 and 1 at 3.33 Å) and 8 Sc at 3.20 to 3.39 Å [anticuboctahedron]", "Sc4": "5 Zr at 3.16 to 3.40 Å and 7 Sc at 3.17 to 3.32 Å [anticuboctahedron]", "Zr1": "8 Sc at 3.16 to 3.40 Å and 4 Zr (2 at 3.16 and 2 at 3.17 Å) [anticuboctahedron]", "Zr2": "4 Zr (1 at 3.16, 1 at 3.17 and 2 at 3.23 Å) and 8 Sc at 3.17 to 3.40 Å [anticuboctahedron]"}, "lowest_mixture_of_other_formulas": [{"formula": "Sc", "share_of_atoms": 0.578}, {"formula": "ScZr8", "space_group": "P6/mmm", "share_of_atoms": 0.422, "formation_energy_eV_per_atom": -0.02, "structure_is_by_analogy": true}], "energy_above_that_mixture_meV_per_atom": 18}, "structure": {"cell": {"a": 10.286, "b": 6.629, "c": 5.673}, "sites": [["Sc", "2a", 0, 0.1223, 0], ["Sc", "2a", 0, 0.3699, 0.4888], ["Sc", "2a", 0, 0.6334, 0.9885], ["Sc", "4b", 0.2446, 0.6298, 0.3362], ["Zr", "2a", 0, 0.8825, 0.4989], ["Zr", "4b", 0.2506, 0.1165, 0.326]], "relaxed_in": "r²SCAN", "before_relaxation": {"source": "a guess, made by putting other elements into another crystal's structure, and relaxing or resizing it with learned potentials", "space_group": "Pmn2_1", "cell": {"a": 10.269, "b": 6.643, "c": 5.711}, "sites": [["Sc", "2a", 0, 0.1199, 0], ["Sc", "2a", 0, 0.3713, 0.4887], ["Sc", "2a", 0, 0.6343, 0.9918], ["Sc", "4b", 0.2466, 0.6303, 0.3322], ["Zr", "2a", 0, 0.8819, 0.5001], ["Zr", "4b", 0.2499, 0.1174, 0.324]]}}, "notes_on_the_results": {"notes": ["Another structure of this formula, one from Alexandria in space group Pmm2, is level with the crystal, and has nearly the same volume.", "The relaxed crystal is itself among the listed phases, one built by analogy with a form of Sc₄HfZr₃.", "The magnetic order is undecided, since the lowest states are too close to rank with confidence. DFT often gives a metal weak moments that the real one lacks, so this one's may not be real."]}, "run_times": {"relaxation_and_ground_state": ["The learned potential PET-MAD, first guess at the structure, which DFT may not use (16 atoms): 16 s on 4 vCPUs (AMD EPYC).", "r²SCAN single point, 2 runs (16 atoms): 36 s (120 k-points, light settings) and 68 s (24 k-points, spin-polarised) on 4 vCPUs (AMD EPYC).", "r²SCAN single point, 14 runs (spin-polarised): from 21 s (16 atoms, 120 k-points, light settings) to 2.1 min (32 atoms, 120 k-points) on 16 vCPUs (AMD EPYC), summing to 16 min.", "r²SCAN relaxation (16 atoms, 108 k-points, spin-polarised, 5 steps): 89 s on 16 vCPUs (AMD EPYC).", "r²SCAN single point with band energies (32 atoms, 120 k-points, bands at 112 k-points, spin-polarised): 5.1 min on 16 vCPUs (AMD EPYC).", "Together these used 6.1 vCPU-hours."]}}